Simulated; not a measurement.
{"step": "Si3H8* → SiH3SiHSiH3* + H*", "covered_by": "CH2CHCH2*, 7 in the cell, or 6.3 a nm²", "face": "CoSi₂(111)", "about": "Part of a network of reactions for the thermal atomic layer deposition of CoSi2 on itself. The slab was cut from the crystal at rev-vdW-DF2's lattice (a = 5.349 Å), and is 10.7 Å thick, with its lowest 50% of atoms held and Si outermost. In rev-vdW-DF2 it had the lowest surface energy of 18 endings of 9 low-index faces that aren't polar, each in its smallest cell, at chemical potentials midway between those of the film's equilibria with its two neighbouring solids. In rev-vdW-DF2's tests of this slab with Cl, CO and an adatom, a finer k-mesh than the energies' moved an energy of adsorption by up to 0.02 eV (1.6%), a wider cell (where the site was the same) by 0.01 eV (1.2%), and more held layers by 0.09 eV (7.5%), where the percentages are of those energies' mean size.", "method": "Plane-wave PAW DFT in our DFT code. rev-vdW-DF2 made the structures and vibrations, from starts that learned potentials proposed, and r²SCAN+rVV10, optB88-vdW and RPBE are single points on those structures. optB88-vdW is close kin to rev-vdW-DF2, so their agreement shows little. RPBE has no dispersion, so it binds large fragments too weakly, to the slab and to each other. A star marks what is adsorbed. Energies are electronic, with no zero-point energy unless they say so. PET-MAD ran with D3 dispersion. The slab is Co36Si72, with its lowest 54 atoms held, in a cell of 1.12 nm² by 32.5 Å, with a dipole correction. Its k-mesh is 2×2 shifted for structures and 3×3 shifted for energies, which are extrapolated from a Gaussian smearing of 0.2 eV. Each energy had a search for lower electronic states. rev-vdW-DF2's also tested for a magnet, and the other methods have spin only where it found one. In a bond or a structure the slab's atoms are marked (s) and the layer's (l), and z is from the slab's highest atom under the layer alone. Atoms count as bonded within 1.22 times the sum of their covalent radii plus 0.1 Å, and hollows of different stacking aren't told apart. Wavenumbers are with the slab held still, so by the reduced mass the stretch of a bond to one of its atoms is too low, by up to about half where that atom is much the lighter. The layer is held still too, so the stretch of a heavy atom's bond to one of its light atoms can be several times too low. The layer's copies are spectators, and whatever the equation names is added to them. Every structure has that same count, which stay whole on the slab but are arranged anew, and its energy is taken against the layer alone, as its own search arranged it, which needn't be the lowest way. What is added can squeeze the spectators into the rest of a small cell, which can cost more than on a wide face at this coverage. Only a metal atom that is added, bare or in a complex, may bond to spectators, and not if one of its ligands is their like. Any other bond to one counts as another species, and so as another step. Whether such a layer would form, or last at a process's temperature, isn't tested here. Each reactant and product is at its lowest found, in a cell of its own with the whole layer. But Si3H8* was sought by landing the free molecule, so a lower form may lie behind a barrier. A path may pass through such a form, and the values still count from the given one.", "the_layer_alone_in_rev-vdW-DF2": {"copies_by_their_bonds": {"C to 1 Si": 5, "C to 1 Co; C to 1 Si (×2)": 2}, "it_rebuilds_the_face": "It moves atoms of the slab by up to about 0.9 Å."}, "search": "The learned potential PET-MAD began 18 scans and 40 guesses with the bonds half made, tried tops in 160 further arrangements of the spectators, and refined the lowest. DFT tried 2 of its lowest paths, and a lower one may exist. Moves between sites, of the spectators too, are taken to be faster than the step.", "known_errors": ["Against 15 barriers of small molecules on Ru, Rh, Ir and NiAl, derived from measurements (three are those of functionals that match molecular beams, one of them RPBE), the mean absolute error was 0.41 eV (46% of the mean size) in rev-vdW-DF2, 0.50 (55%) in r²SCAN+rVV10, 0.35 (39%) in optB88-vdW and 0.16 (18%) in RPBE. On average rev-vdW-DF2 put the 7 from the gas 0.56 eV (77%) too low, the 5 splittings on the surface 0.29 eV (31%) too low and the 3 recombinations 0.28 eV (22%) too high. In rev-vdW-DF2, 29 differences between them of over 0.2 eV (0.87 on average) were 58% off, and 86% had the right sign. So rev-vdW-DF2 missed our pass mark (0.2 eV and 25%, with differences under 50% off and 85% right in sign). RPBE met it. Trends between faces are barely tested. No measured case had a halogen, a precursor or a large ligand, or was on Mo or a silicide.", "That check is of clean faces. Among spectators only two values were checked, water's binding among O on Ru and CO's barrier to burning among O on Rh (with 0.44 of a layer, against the measured 0.5), and the mean absolute error was 0.18 eV (20% of the mean size) in rev-vdW-DF2, 0.33 (37%) in r²SCAN+rVV10, 0.18 (21%) in optB88-vdW and 0.27 (30%) in RPBE. These are too few for a pass.", "A lower arrangement may exist. A fragment that is no step's reactant has seldom had such a start.", "Of 161 random states and tops on covered faces, a search twice as long from another seed found one lower by over 0.1 eV for 29 (18%), by 1.12 eV at most, and only a higher one for 25. It found one for 1 of the 2 that had none.", "In 14 random cases with no spin in the narrower cells, VASP's r²SCAN+rVV10 gave the saddles' heights over their two ends within 0.008 eV of this program's on average (1.0% of their mean size), and 0.04 eV at worst."], "outcome": "The top is a saddle that was converged on DFT's forces, with a negative curvature along its mode. DFT relaxations from its two sides gave the structures before and after it. Those could stop at 0.05 eV/Å, so either may be a shelf and no true minimum.", "top_above_the_reactants_eV": {"covered": {"rev-vdW-DF2": 2.13, "r²SCAN+rVV10": 2.35, "optB88-vdW": 2.11, "RPBE": 2.84, "range": "0.73 eV, 31% of their mean size (0.24 eV without RPBE)"}}, "top_above_the_free_molecule_eV": {"covered": {"rev-vdW-DF2": 1.67, "r²SCAN+rVV10": 1.91, "optB88-vdW": 1.47, "RPBE": 3.08, "range": "1.61 eV, 79% of their mean size (0.44 eV without RPBE)", "signs": "agree"}}, "top_above_the_products_eV": {"covered": {"rev-vdW-DF2": 0.94, "r²SCAN+rVV10": 1.33, "optB88-vdW": 0.86, "RPBE": 1.4, "range": "0.54 eV, 48% of their mean size (0.47 eV without RPBE)"}}, "reaction_energy_eV": {"covered": {"rev-vdW-DF2": 1.19, "r²SCAN+rVV10": 1.02, "optB88-vdW": 1.25, "RPBE": 1.44, "range": "0.42 eV, 34% of their mean size (0.23 eV without RPBE)", "signs": "agree"}, "clean": {"rev-vdW-DF2": -1.51, "r²SCAN+rVV10": -2.09, "optB88-vdW": -1.13, "RPBE": -1.25}}, "rates": {"about": "By transition-state theory, at kT/h over the highest in free energy of the top and the two sides, with no tunnelling, diffusion or count of equivalent paths. Where two fragments meet, a constant is per site, and is to be multiplied by both coverages. The adsorbate's atoms vibrate harmonically on a rigid slab, with imaginary modes and those under 50 cm⁻¹ raised to that, which understates the entropy of what is loosely bound. They leave out the layer's own vibrations and the entropy of its arrangements.", "°C": [200, 300, 400], "forward": {"rev-vdW-DF2_zero_point_change_to_the_top_eV": -0.07, "rev-vdW-DF2_prefactor_over_the_top_at_300_°C_per_s": "8.6e+10", "log10_rate_constant_per_s": {"rev-vdW-DF2": [-11.0, -7.2, -4.5], "r²SCAN+rVV10": [-13.3, -9.1, -6.1], "optB88-vdW": [-10.8, -7.0, -4.4], "RPBE": [-18.7, -13.5, -9.9], "range": [7.9, 6.5, 5.5], "range_without_RPBE": [2.5, 2.1, 1.7]}}, "backward": {"rev-vdW-DF2_zero_point_change_to_the_top_eV": -0.01, "rev-vdW-DF2_prefactor_over_the_top_at_300_°C_per_s": "8.7e+10", "log10_rate_constant_per_s": {"rev-vdW-DF2": [1.1, 2.8, 4.0], "r²SCAN+rVV10": [-3.0, -0.6, 1.1], "optB88-vdW": [1.9, 3.5, 4.5], "RPBE": [-3.9, -1.3, 0.5], "range": [5.8, 4.8, 4.0], "range_without_RPBE": [4.9, 4.1, 3.4]}}, "from_the_gas": {"about": "Of an ideal gas that is trapped at every collision, and then either leaves or takes this step, on 15 sites a nm². It assumes a free way to where the path begins, which may be a ready hole in the layer, so the real chance may be orders of magnitude lower.", "collisions_per_site_and_s_at_10_Pa": [8400.0, 7600.0, 7000.0], "log10_chance_per_collision_if_the_way_in_is_free": {"rev-vdW-DF2": [-22.9, -19.7, -17.4], "r²SCAN+rVV10": [-25.4, -21.8, -19.2], "optB88-vdW": [-20.8, -17.9, -15.9], "RPBE": [-37.9, -32.1, -28.0], "range": [17.1, 14.2, 12.1], "range_without_RPBE": [4.6, 3.9, 3.3]}}}, "in_rev-vdW-DF2": {"apart": {"Si3H8*": "it lies clear of the slab", "H*": "H to 1 Co", "SiH3SiHSiH3*": "it lies clear of the slab"}, "along_the_path": {"before": {"eV_against_the_top_on_the_structures_mesh": -2.06, "parting_Si5–H7_Å": 1.5, "bonded": "it lies clear of the slab"}, "top": {"eV_against_the_top_on_the_structures_mesh": 0.0, "parting_Si5–H7_Å": 2.21, "bonded": "H to 1 Si"}, "after": {"eV_against_the_top_on_the_structures_mesh": -0.19, "parting_Si5–H7_Å": 3.43, "bonded": "H to 1 Si"}}, "at_the_top": {"bonds_to_the_slab_Å": {"H7–Si(s)": [1.69]}, "own_bonds_Å": {"Si1–H2": 1.5, "Si1–H3": 1.49, "Si1–H4": 1.5, "Si1–Si5": 2.35, "Si5–H6": 1.51, "Si5–Si8": 2.35, "Si8–H9": 1.49, "Si8–H10": 1.5, "Si8–H11": 1.49}, "bader_charge_e": -0.43, "bader_charges_e": {"Si1": 1.89, "Si5": 0.71, "Si8": 1.9}, "work_function_eV": {"the_layer_alone": 4.17, "with_it": 4.54}, "wavenumbers_cm-1": "517i 55 78 94 101 115 132 182 198 216 401 412 437 467 479 536 659 705 827 850 909 913 921 925 955 1076 2062 2104 2115 2126 2148 2151 2158", "to_the_nearest_spectators_Å": ["H7–H(l) 2.12", "Si5–H(l) 2.37", "Si5–H(l) 2.61"], "structure_Å": "Si1 0.00 0.00 5.36; H2 -0.83 1.07 4.72; H3 1.19 0.65 6.00; H4 -0.83 -0.61 6.45; Si5 0.65 -1.70 3.87; H6 -0.64 -2.48 3.80; H7 0.95 -1.27 1.73; Si8 1.89 -3.10 5.30; H9 2.98 -2.37 6.02; H10 0.94 -3.65 6.32; H11 2.50 -4.29 4.62; Si(s) 0.50 -0.99 0.11; H(l) 2.95 -1.95 1.80; H(l) 0.15 -2.79 1.83; H(l) -1.23 -0.99 2.22"}}, "notes": ["On the clean face's lowest proposed path DFT found no saddle, as it only falls towards the products, so there is no top to compare.", "SiH3SiHSiH3* is bound differently on the clean face (Si to 1 Co and 1 Si (×2); H to 1 Co and 1 Si), so the two faces' values are of unlike states.", "In RPBE the reactant lies above the free molecule at this structure, so barriers and rates from that state mean little there."], "doubts": ["Some of these results are doubtful; see the notes after them."], "notes_on_the_results": {"doubts": ["Si3H8*, with the layer, moves an atom of the slab by about 0.92 Å, so it doesn't simply lie on the face as that was cut.", "H*, with the layer, moves an atom of the slab by about 0.91 Å, so it doesn't simply lie on the face as that was cut.", "SiH3SiHSiH3*, with the layer, moves an atom of the slab by about 0.92 Å, so it doesn't simply lie on the face as that was cut.", "In rev-vdW-DF2 2 of 6 starts of SiH3SiHSiH3* didn't stay as they were. The lowest of those bonded to a spectator, or changed or pushed off one, 0.83 eV below the given state, which may be short-lived.", "SiH3SiHSiH3* on the clean face is 0.40 eV higher in rev-vdW-DF2 in the lowest pose found with no bond past the usual limit.", "In rev-vdW-DF2 1 of 6 starts of SiH3SiHSiH3* on the clean face didn't stay as they were. The lowest of those became SiH3SiHSiH2* + H*, 0.01 eV below the given state, which may be short-lived.", "The top, with the layer, moves an atom of the slab by about 0.89 Å, so it doesn't simply lie on the face as that was cut.", "Past the top one product has yet to bond to the surface. DFT didn't follow the rest of the way, so the barrier may be too low."]}, "run_times": ["a search for a fragment's layers with the learned potential PET-MAD (196 atoms): 9,457 s on 16 vCPUs (AMD EPYC).", "anneals by molecular dynamics, and relaxations with a learned potential, and not DFT (164 atoms): 122 s on one shared H100.", "relaxations with a learned potential, and not DFT (164 atoms): 2 s on one shared H100.", "rev-vdW-DF2 relaxation of a slab in our DFT code, 5 runs (164 atoms): 166 to 424 s each on 16 vCPUs (AMD EPYC, Intel Xeon).", "rev-vdW-DF2 single point on a slab in our DFT code, with a search for lower electronic states, 4 runs (164 to 175 atoms): 71 to 555 s each on 16 vCPUs (AMD EPYC, Intel Xeon).", "a search for a fragment's poses with the learned potential PET-MAD (119 atoms): 894 s on 16 vCPUs (AMD EPYC).", "a search for a step's saddles with the learned potential PET-MAD, 2 runs (119 to 175 atoms): 2,794 to 8,610 s each on 16 vCPUs (AMD EPYC, Intel Xeon).", "a search for a fragment's poses among spectators with the learned potential PET-MAD (175 atoms): 2,238 s on 16 vCPUs (AMD EPYC).", "rev-vdW-DF2 search for a saddle and its ends in our DFT code, with the learned potential PET-MAD choosing the steps (175 atoms): 2,144 s on 16 vCPUs (AMD EPYC).", "r²SCAN+rVV10 single point on a slab in our DFT code, with a search for lower electronic states, 2 runs (164 to 175 atoms): 230 to 331 s each on 16 vCPUs (AMD EPYC).", "optB88-vdW single point on a slab in our DFT code, with a search for lower electronic states, 2 runs (164 to 175 atoms): 98 to 139 s each on 16 vCPUs (AMD EPYC, Intel Xeon).", "RPBE single point on a slab in our DFT code, with a search for lower electronic states, 2 runs (164 to 175 atoms): 85 to 313 s each on 16 vCPUs (Intel Xeon).", "rev-vdW-DF2 force constants of an adsorbate by finite differences in our DFT code, 2 runs (175 atoms): 672 to 809 s each on 16 vCPUs (AMD EPYC)."]}